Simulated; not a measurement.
{"formula": "Y2Ni4ZnSn3", "space_group": "P-4m2", "property": "plasma frequency and Fermi velocity", "method": {"name": "r²SCAN", "program": "The DFT code and BoltzTraP2 26.3.1", "known_error": "In our tests on 28 metals, its plasma frequencies missed the measured ones by 13% in the median and were mostly too high, most of all in the magnets Fe and FeSn, at 1.7 and 2.6 times the measured."}, "notes": ["BoltzTraP2 interpolated the bands from 720 irreducible k-points. The sums over the Fermi surface are at 300 K, without spin–orbit coupling. The plasma frequency is Drude's, unscreened. All electrons are taken to have one mean free path λ, which isn't calculated. Correlations that make electrons heavier are left out."], "values": {"plasma_frequency_eV": 4.24, "rms_fermi_velocity_1e5_m_per_s": 4.48, "resistivity_times_mean_free_path_1e-16_ohm_m2": 12.8, "lowest_plasma_frequency_eV": 3.63, "highest_plasma_frequency_eV": 4.52, "resistivity_times_mean_free_path_along_best_axis_1e-16_ohm_m2": 11.2, "resistivity_times_mean_free_path_along_worst_axis_1e-16_ohm_m2": 18.2}, "structure": {"cell": {"a": 4.255, "c": 10.111}, "sites": [["Y", "2g", 0, 0.5, 0.2499], ["Ni", "1a", 0, 0, 0], ["Ni", "1b", 0.5, 0.5, 0], ["Ni", "2g", 0, 0.5, 0.6259], ["Zn", "1c", 0.5, 0.5, 0.5], ["Sn", "1d", 0, 0, 0.5], ["Sn", "2g", 0, 0.5, 0.868]], "relaxed_in": "r²SCAN", "starting_structure": "a calculated one from the Alexandria database"}, "ground_state": {"method": "r²SCAN", "program": "dft", "energy_above_hull_meV_per_atom": 47, "magnetic_order": "none"}, "notes_on_the_results": {"notes": ["The plasma frequency is 4.52 eV in the ab plane and 3.63 along c, with a root mean square of 4.24. On their own k-mesh, these sums have 0.63 states per eV and atom at the Fermi level.", "The resistivity times λ is 11.2 × 10⁻¹⁶ Ω m² in the ab plane and 18.2 along c, with a harmonic mean of 12.8."]}, "run_times": {"this_property": ["r²SCAN single point with band energies (10 atoms, 256 k-points, bands at 50 k-points): 26 s on 4 vCPUs (AMD EPYC).", "r²SCAN single point with band energies, 6 runs (10 atoms, 256 k-points): from 13 s (bands at 126 k-points) to 28 s (bands at 720 k-points) on 16 vCPUs (AMD EPYC), summing to 2.2 min.", "BoltzTraP2, band interpolation and Boltzmann transport, 4 runs (10 atoms, 8 bands): from 4 s (50 irreducible k-points) to 7 s (720 irreducible k-points) on 4 vCPUs (AMD EPYC), summing to 20 s.", "Together these used 38 vCPU-minutes."]}}